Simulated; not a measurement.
{"formula": "YScMg", "space_group": "Cmcm", "property": "a calculation that gave no result", "of": {"calculation": "magnetocrystalline anisotropy", "settings": {"functional": "r2SCAN", "self-consistent": false}}, "method": {"name": "magnetocrystalline anisotropy, for the crystal as relaxed in r²SCAN", "program": "dft"}, "caution": "The crystal's structure or ground state is in some doubt; see the notes after the results.", "structure": {"cell": {"a": 3.535, "b": 16.68, "c": 5.445}, "sites": [["Y", "4c", 0, 0.096, 0.25], ["Sc", "4c", 0, 0.7715, 0.25], ["Mg", "4c", 0, 0.4288, 0.25]], "relaxed_in": "r²SCAN", "starting_structure": "a calculated one from the Alexandria database"}, "ground_state": {"method": "r²SCAN", "program": "dft", "energy_above_hull_meV_per_atom": 35, "magnetic_order": "ferromagnetic"}, "notes_on_the_results": {"notes": ["The anisotropy is not settled, since the spins' response to spin–orbit coupling could not be solved.", "The remaining notes are on the crystal's structure and ground state.", "DFT often gives a metal weak moments that the real one lacks, so this one's may not be real."]}, "run_times": {"this_calculation": ["r²SCAN single point with force-theorem magnetic anisotropy, stopped by an error (6 atoms, 288 k-points, spin-polarised): 48 s on 16 vCPUs (Intel Xeon)."]}}